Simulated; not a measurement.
{"formula": "CuTa2(P2O7)3", "space_group": "P2_1/c", "property": "electric field gradients and quadrupole couplings", "method": {"name": "r²SCAN+U (U = 3 eV on Cu)", "program": "dft", "known_error": "In our tests on 74 crystals, none a known magnet or with a U, 83 quadrupole couplings lay typically 10% from the measured ones, but small ones can be far off, and in four salts with nearly degenerate d orbitals Fe's Mössbauer splittings were mostly 1.6 to 3 times too large."}, "notes": ["The gradients are for atoms at rest. Vzz is the tensor's principal value of largest size. A coupling is the size of eQVzz/h, for the isotope's tabulated quadrupole moment Q (Stone, IAEA, INDC(NDS)-0833, 2021). A site's number counts its element's sites in the structure's order.", "Spin–orbit coupling is left out, which can move the gradients at and beside Ta. In our tests it moved some heavy elements' by next to nothing, and Bi's in Bi₂Se₃ by over half.", "The gradients are those of the magnetic state, whose order, uneven filling of the orbitals or slight distortion can give a site a gradient or an asymmetry that the structure's symmetry forbids. Where it makes a site's atoms differ, the largest is given. An NQR line leaves out the hyperfine field of that order, which would split it.", "The remaining notes are on the crystal's structure and ground state.", "In our tests on ten oxides and oxychlorides of divalent Cu, the gap in r²SCAN with a U missed measured ones by 0.4 eV on average, and was from 1.0 too narrow to 0.4 too wide.", "r²SCAN+U can choose the wrong magnetic order, or give one to a crystal that really has none."], "caution": "The crystal's structure or ground state is in some doubt; see the notes after the results.", "values": {"sites": {"Cu": {"Vzz_1e21_V_per_m2": -26.4, "asymmetry": 0.26, "Vzz_axis": "at 88° to its shortest bond (to O)", "isotope": "63Cu", "quadrupole_coupling_size_MHz": 140, "highest_NQR_line_MHz": 70.9}, "Ta": {"Vzz_1e21_V_per_m2": -4.13, "asymmetry": 0.38, "isotope": "181Ta", "quadrupole_coupling_size_MHz": 316, "highest_NQR_line_MHz": 66.8}, "P1": {"Vzz_1e21_V_per_m2": -6.14, "asymmetry": 0.52}, "P2": {"Vzz_1e21_V_per_m2": -5.54, "asymmetry": 0.76}, "P3": {"Vzz_1e21_V_per_m2": -5.06, "asymmetry": 0.68}, "O1": {"Vzz_1e21_V_per_m2": 16.0, "asymmetry": 0.06, "isotope": "17O", "quadrupole_coupling_size_MHz": 9.91, "highest_NQR_line_MHz": 2.97}, "O2": {"Vzz_1e21_V_per_m2": 9.61, "asymmetry": 0.09, "isotope": "17O", "quadrupole_coupling_size_MHz": 5.95, "highest_NQR_line_MHz": 1.78}, "O3": {"Vzz_1e21_V_per_m2": 7.83, "asymmetry": 0.18, "isotope": "17O", "quadrupole_coupling_size_MHz": 4.85, "highest_NQR_line_MHz": 1.44}, "O4": {"Vzz_1e21_V_per_m2": 9.65, "asymmetry": 0.21, "isotope": "17O", "quadrupole_coupling_size_MHz": 5.97, "highest_NQR_line_MHz": 1.78}, "O5": {"Vzz_1e21_V_per_m2": 10.0, "asymmetry": 0.06, "isotope": "17O", "quadrupole_coupling_size_MHz": 6.19, "highest_NQR_line_MHz": 1.86}, "O6": {"Vzz_1e21_V_per_m2": 10.2, "asymmetry": 0.05, "isotope": "17O", "quadrupole_coupling_size_MHz": 6.29, "highest_NQR_line_MHz": 1.89}, "O7": {"Vzz_1e21_V_per_m2": 9.12, "asymmetry": 0.2, "isotope": "17O", "quadrupole_coupling_size_MHz": 5.65, "highest_NQR_line_MHz": 1.68}, "O8": {"Vzz_1e21_V_per_m2": 10.3, "asymmetry": 0.05, "isotope": "17O", "quadrupole_coupling_size_MHz": 6.39, "highest_NQR_line_MHz": 1.92}, "O9": {"Vzz_1e21_V_per_m2": 10.3, "asymmetry": 0.1, "isotope": "17O", "quadrupole_coupling_size_MHz": 6.38, "highest_NQR_line_MHz": 1.91}, "O10": {"Vzz_1e21_V_per_m2": 13.9, "asymmetry": 0.36, "isotope": "17O", "quadrupole_coupling_size_MHz": 8.63, "highest_NQR_line_MHz": 2.53}, "O11": {"Vzz_1e21_V_per_m2": 9.9, "asymmetry": 0.04, "isotope": "17O", "quadrupole_coupling_size_MHz": 6.13, "highest_NQR_line_MHz": 1.84}}}, "structure": {"cell": {"a": 6.536, "b": 7.831, "c": 16.704, "beta": 112.79}, "sites": [["Cu", "2a", 0, 0, 0], ["Ta", "4e", 0.2934, 0.0254, 0.3336], ["P", "4e", 0.1872, 0.6026, 0.3361], ["P", "4e", 0.2051, 0.1193, 0.519], ["P", "4e", 0.4374, 0.6039, 0.6648], ["O", "2c", 0, 0, 0.5], ["O", "4e", -0.0102, 0.0828, 0.258], ["O", "4e", 0.1514, 0.4912, 0.3998], ["O", "4e", 0.1638, 0.2106, 0.0476], ["O", "4e", 0.2051, 0.7043, 0.8562], ["O", "4e", 0.2468, 0.1146, 0.4343], ["O", "4e", 0.2658, 0.6306, 0.5769], ["O", "4e", 0.3454, 0.576, 0.7356], ["O", "4e", 0.3973, 0.027, 0.5897], ["O", "4e", 0.4161, 0.5632, 0.3257], ["O", "4e", 0.3956, 0.2467, 0.3073]], "relaxed_in": "r²SCAN+U (U = 3 eV on Cu)", "starting_structure": "a guess, made by putting other elements into another crystal's structure, and relaxing or resizing it with learned potentials"}, "ground_state": {"method": "r²SCAN+U", "program": "dft", "energy_above_hull_meV_per_atom": 0, "magnetic_order": "ferromagnetic", "kind_of_order_is_decided_in_this_method": false}, "notes_on_the_results": {"notes": ["By Löwdin's projections, Cu's d orbitals hold 9.15 electrons, and dxy + dx²−y² − (dxz + dyz)/2 − dz² is −0.78, with z along the axis of Vzz. These counts move charge from anions to cations, so they compare only between sites with like neighbours, and to about 0.03 electron. A positive imbalance makes Vzz more positive, but uneven p orbitals, which aren't counted, often outweigh it.", "The remaining notes are on the crystal's structure and ground state.", "The magnetic order is undecided, since the lowest states are too close to rank with confidence.", "The electrons with a U may settle in several states, and this is the lowest that a search found in this cell."]}, "run_times": {"this_property": ["r²SCAN+U single point with electric field gradients (60 atoms, 48 k-points, spin-polarised): 2.2 min on 16 vCPUs (Intel Xeon).", "r²SCAN+U single point (60 atoms, 48 k-points, spin-polarised): 3.2 min on 16 vCPUs (Intel Xeon).", "Together these used 87 vCPU-minutes."]}}